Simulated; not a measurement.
{"formula": "ZrS3", "space_group": "P2_1/m", "property": "the electronic and static permittivities, Born charges and optical vibrations at Γ", "method": {"name": "the dielectric response, starting from the crystal as relaxed in HSE06+D3", "program": "our DFT code", "run_in": "HSE06+D3", "by_quantity": ["birefringence: HSE06+D3, of the electrons alone, at long wavelengths; in size", "refractive index: HSE06+D3, of the electrons alone, at long wavelengths"], "in_general": "Perturbation theory gives the electronic permittivity and, except in most magnets, the Born charges. Where it can't take the ground state's functional, another stands in. Harmonic vibrations give the ions' part. Against measurements, r²SCAN's electronic permittivity was typically 5% off (HSE06's 2%), at worst 31% high or 66% low, and the top frequency 3%. Across 120 crystals, r²SCAN's static permittivity was typically 4% off below 20, and 21% above. Our DFT code gives the electrons' response and force constants. A repeat uses VASP. Our own scripts take slopes where runs give only forces or Berry phases, impose symmetry and sum rules, find the modes, and apply Gonze and Lee's formulas.", "caveats": ["Our DFT code calculated the response to a field and the vibrations at Γ by perturbation theory in HSE06+D3, for the relaxed crystal. The force constants come from a coarser k-mesh than usual, and are corrected by the change that r²SCAN shows between the two. The field's k-mesh was a little too coarse. So the response is corrected by two thirds of the change that r²SCAN shows from that mesh to a converged one, since HSE06's electronic permittivity changed by about that share in our tests.", "Those differ slightly, which adds to the error of any difference between the runs, and can by itself fail a check."]}, "values": {"electronic_permittivity": 6.97, "static_permittivity": 9.8, "refractive_index": 2.64, "birefringence": 0.471, "lowest_optical_vibration_at_Γ_in_cm⁻¹": 86, "highest_vibration_at_Γ_without_the_longitudinal_shift_in_cm⁻¹": 557, "highest_vibration_at_Γ_with_the_longitudinal_shift_in_cm⁻¹": 557}, "structure": {"cell": {"a": 5.053, "b": 3.589, "c": 8.788, "beta": 97.11}, "sites": [["Zr", "2e", 0.2163, 0.25, 0.3426], ["S", "2e", 0.0295, 0.25, 0.832], ["S", "2e", 0.6238, 0.25, 0.838], ["S", "2e", 0.7376, 0.25, 0.4441]], "relaxed_in": "HSE06+D3", "starting_structure": "a calculated one from the Materials Project"}, "notes_on_the_results": {"notes": ["Our DFT code calculated the response to a field and the vibrations at Γ by perturbation theory in HSE06+D3, for the relaxed crystal. The force constants come from a coarser k-mesh than usual, and are corrected by the change that r²SCAN shows between the two. The field's k-mesh was a little too coarse. So the response is corrected by two thirds of the change that r²SCAN shows from that mesh to a converged one, since HSE06's electronic permittivity changed by about that share in our tests. Uncorrected, its mean is 6.82.", "Electronic permittivity ε∞, with the ions held: 8.03 along b, and from 5.58 to 7.30 in the plane of a and c, with a mean of 6.97. Well below the gap and above the vibrations, the mean gives a refractive index of 2.640, and the birefringence is 0.471. Light that passes straight through the layers has indices of 2.702 and 2.833, which differ by 0.132.", "Born charges in e, as means over directions: Zr +3.55 (principal values +2.29, +2.82 and +5.53), S1 −0.86 (principal values −1.61, −0.84 and −0.13), S2 −0.80 (principal values −1.64, −0.76 and +0.01), S3 −1.89 (principal values −2.28, −2.21 and −1.17).", "Static permittivity, with the ions free and the cell held: 14.1 along b, and from 6.20 to 8.98 in the plane of a and c, with a mean of 9.77. For a field straight across the layers it is 6.20. Of the 2.80 that the ions add to the mean, 2.01 comes from the vibration at 261 cm⁻¹ (kinetic energy 51% Zr and 49% S) and 0.40 from that at 324 cm⁻¹ (59% S and 41% Zr). The lowest vibration that adds 0.1 or more is at 256 cm⁻¹ (100% S), and adds 0.13. The polar vibrations' mean frequency, weighted by what each adds and taken over inverse squares, is 272 cm⁻¹. That leaves out those under 256 cm⁻¹, which together add only 0.05.", "Optical vibrations at Γ, without the longitudinal shift, run from 86 to 557 cm⁻¹, and number 21. The lowest one's kinetic energy is 78% S and 22% Zr, and the highest one's 99% S. With the field that a long polar wave brings, the highest frequency in any direction is 557 cm⁻¹."]}, "run_times": {"this_calculation": ["Our DFT code, HSE06+D3 DFPT Γ-point phonons with their ground state (8 atoms, 50 k-points): 99 s on 16 vCPUs (AMD EPYC).", "Our DFT code, r²SCAN DFPT Γ-point phonons with their ground state, 2 runs (8 atoms): 6 s (50 k-points) and 12 s (150 k-points) on 16 vCPUs (AMD EPYC).", "Our DFT code, HSE06 single point (8 atoms, 48 k-points): 7 s on 16 vCPUs (AMD EPYC).", "Our DFT code, HSE06 DFPT permittivity and Born charges with their ground state (8 atoms, 48 k-points): 6.0 min on 16 vCPUs (AMD EPYC).", "Our DFT code, r²SCAN DFPT permittivity and Born charges with their ground state (8 atoms, 48 k-points): 15 s on 16 vCPUs (AMD EPYC).", "Our DFT code, r²SCAN DFPT permittivity and Born charges with their ground state (8 atoms, 150 k-points, further k-points of its own for the field's response): 17 s on 16 vCPUs (AMD EPYC).", "Together these used 2.3 vCPU-hours."]}}